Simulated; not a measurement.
{"formula": "CsLu7Se11", "space_group": "Cmce", "property": "relaxed structure and ground state", "method": {"name": "PBE", "program": "dft", "in_general": "The crystal is relaxed with density functional theory in a plane-wave PAW code, using PBE, a GGA functional, with spin. DFT starts from a learned potential's guess (PET-MAD or PET-OMat) where that lies near the starting structure, and from the starting structure too where the guess goes far. A few collinear magnetic orders are tried wherever a moment survives, and the relaxation keeps the starting symmetry unless such an order lowers it. All this is at 0 K, for perfectly ordered crystals, without zero-point energy, spin–orbit coupling, a Hubbard U or long-range dispersion forces."}, "values": {"volume_Å3_per_atom": 29.05, "density_g_per_cm3": 6.7, "formation_energy_eV_per_atom": -1.798, "band_gap_eV": 1.53, "least_direct_gap_eV": 1.63, "magnetic_order": "none"}, "structure": {"cell": {"a": 16.06, "b": 13.965, "c": 19.685}, "sites": [["Cs", "8f", 0, 0.0853, 0.0977], ["Lu", "8c", 0.25, 0.25, 0], ["Lu", "8d", 0.3757, 0, 0], ["Lu", "8f", 0, 0.0945, 0.675], ["Lu", "16g", 0.1269, 0.1741, 0.3283], ["Lu", "16g", 0.2471, 0.0821, 0.8404], ["Se", "8e", 0.25, 0.2597, 0.25], ["Se", "8f", 0, 0.0754, 0.4104], ["Se", "8f", 0, 0.2389, 0.2475], ["Se", "16g", 0.1244, 0.1634, 0.5818], ["Se", "16g", 0.1283, 0.1709, 0.9168], ["Se", "16g", 0.1289, 0.002, 0.7464], ["Se", "16g", 0.2454, 0.0854, 0.4174]], "relaxed_in": "PBE", "starting_structure": "a measured one from the Crystallography Open Database", "before_relaxation": {"space_group": "Cmce", "cell": {"a": 15.849, "b": 13.858, "c": 19.509}, "sites": [["Cs", "8f", 0, 0.0869, 0.0931], ["Lu", "8c", 0.25, 0.25, 0], ["Lu", "8d", 0.3752, 0, 0], ["Lu", "8f", 0, 0.0953, 0.6754], ["Lu", "16g", 0.1266, 0.1742, 0.3281], ["Lu", "16g", 0.2456, 0.0816, 0.8405], ["Se", "8e", 0.25, 0.2606, 0.25], ["Se", "8f", 0, 0.0756, 0.4104], ["Se", "8f", 0, 0.237, 0.2459], ["Se", "16g", 0.1244, 0.1634, 0.5818], ["Se", "16g", 0.1264, 0.1703, 0.9175], ["Se", "16g", 0.1288, 0.0015, 0.7468], ["Se", "16g", 0.2468, 0.0861, 0.417]]}}, "measured": ["Measured at an unlisted temperature: a = 15.849 Å, b = 13.858 Å and c = 19.509 Å (Lin et al., Inorganic Chemistry, 2012; COD 4328907). The relaxed volume is 3.0% larger. In the measured cell, the relaxed fractional coordinates put every atom within 0.10 Å of its measured place."], "notes_on_the_results": {"notes": ["Relaxed CsLu₇Se₁₁: space group Cmce, 76 atoms in the primitive cell, 29.05 Å³ per atom, 6.70 g/cm³", "Neighbours: Cs has 11 Se at 3.65 to 4.28 Å. Lu1, Lu2, Lu3 and Lu4 have 6 Se at 2.73 to 2.94 Å [LuSe₆ octahedron, angles 84 to 97°]. Lu5 has 6 Se at 2.73 to 2.88 Å and 1 Lu at 3.56 Å [LuSe₆ octahedron, angles 85 to 96°]. Se1 has 4 Lu (2 at 2.78 and 2 at 2.84 Å). Se2 has 5 Lu (2 at 2.87, 1 at 2.91 and 2 at 2.94 Å). Se3 has 3 Lu (1 at 2.73 and 2 at 2.74 Å) and 1 Cs at 3.65 Å. Se4 and Se6 have 4 Lu at 2.79 to 2.88 Å and 1 Cs at 3.90 to 4.05 Å. Se5 has 3 Lu (1 at 2.73 and 2 at 2.78 Å) and 2 Cs at 4.14 and 4.28 Å. Se7 has 4 Lu at 2.79 to 2.87 Å and 1 Cs at 4.10 Å.", "Formation energy: −1.798 eV per atom, from bcc Cs (space group Im-3m), hcp Lu (space group P6_3/mmc) and trigonal Se (space group P3_121).", "Magnetism: no moments survive from a start with parallel spins.", "Band gap (PBE): 1.53 eV, indirect, from Γ to the zone-boundary point k = (1, 0, 0). The least direct gap is 1.63 eV, at the zone-boundary point k = (1, 0, 0). Here k is in the reciprocal axes of the conventional cell."]}, "run_times": {"this_calculation": ["The learned potential PET-MAD, first guess at the structure, which DFT may not use (76 atoms): 16 s on 4 vCPUs (AMD EPYC).", "PBE single point, 2 runs (76 atoms): 74 s (18 k-points) and 3.3 min (8 k-points, spin-polarised) on 16 vCPUs (Intel Xeon).", "PBE relaxation (76 atoms, 8 k-points, 6 steps): 55 s on 16 vCPUs (AMD EPYC).", "PBE single point with band energies, 2 runs (76 atoms, 8 k-points): 51 s (bands at 8 k-points) and 81 s (bands at 12 k-points) on 16 vCPUs.", "Together these used 2.1 vCPU-hours."]}}